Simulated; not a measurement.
{"formula": "Ba12Au5O2", "space_group": "C2/m", "property": "electric field gradients and quadrupole couplings", "method": {"name": "r²SCAN", "program": "dft", "known_error": "These runs use's own PAW data, which differ from the ground state's."}, "notes": ["The gradients are for atoms at rest. Vzz is the tensor's principal value of largest size. A coupling is the size of eQVzz/h, for the isotope's tabulated quadrupole moment Q (Stone, IAEA, INDC(NDS)-0833, 2021). A site's number counts its element's sites in the structure's order.", "Spin–orbit coupling is left out, which can move the gradients at and beside Au. In our tests it moved some heavy elements' by next to nothing, and Bi's in Bi₂Se₃ by over half."], "caution": "Some of these results are doubtful; see the notes after them.", "structure": {"cell": {"a": 17.03, "b": 9.016, "c": 10.604, "beta": 108.26}, "sites": [["Ba", "4i", 0.0042, 0, 0.689], ["Ba", "4i", 0.497, 0, 0.7499], ["Ba", "8j", 0.1484, 0.2723, 0.5712], ["Ba", "8j", 0.1555, 0.2503, 0.0801], ["Au", "2a", 0, 0, 0], ["Au", "4i", 0.2962, 0, 0.655], ["Au", "4i", 0.3078, 0, 0.148], ["O", "4h", 0, 0.1798, 0.5]], "relaxed_in": "r²SCAN", "starting_structure": "a calculated one from the Alexandria database"}, "values": {"sites": {"Ba1": {"Vzz_1e21_V_per_m2": -20.8, "asymmetry": 0.97, "isotope": "137Ba", "quadrupole_coupling_size_MHz": 119, "highest_NQR_line_MHz": 68.0}, "Ba2": {"Vzz_1e21_V_per_m2": -10.7, "asymmetry": 0.26, "isotope": "137Ba", "quadrupole_coupling_size_MHz": 61.3, "highest_NQR_line_MHz": 31.0}, "Ba3": {"Vzz_1e21_V_per_m2": -13.5, "asymmetry": 0.09, "isotope": "137Ba", "quadrupole_coupling_size_MHz": 77.1, "highest_NQR_line_MHz": 38.6}, "Ba4": {"Vzz_1e21_V_per_m2": -2.88, "asymmetry": 0.3, "isotope": "137Ba", "quadrupole_coupling_size_MHz": 16.4, "highest_NQR_line_MHz": 8.33}, "Au1": {"Vzz_1e21_V_per_m2": -18.4, "asymmetry": 0.48, "Vzz_axis": "along b", "isotope": "197Au", "quadrupole_coupling_size_MHz": 244, "highest_NQR_line_MHz": 127}, "Au2": {"Vzz_1e21_V_per_m2": 4.12, "asymmetry": 0.4, "Vzz_axis": "at 44° to its shortest bond (to Ba)", "isotope": "197Au", "quadrupole_coupling_size_MHz": 54.5, "highest_NQR_line_MHz": 27.9}, "Au3": {"Vzz_1e21_V_per_m2": 12.2, "asymmetry": 0.34, "Vzz_axis": "towards a neighbouring Ba", "isotope": "197Au", "quadrupole_coupling_size_MHz": 162, "highest_NQR_line_MHz": 82.4}, "O": {"Vzz_1e21_V_per_m2": -0.95, "asymmetry": 0.43, "isotope": "17O", "quadrupole_coupling_size_MHz": 0.588, "highest_NQR_line_MHz": 0.17}}}, "ground_state": {"method": "r²SCAN", "program": "dft", "energy_above_hull_meV_per_atom": 73, "magnetic_order": "none", "kind_of_order_is_decided_in_this_method": false}, "notes_on_the_results": {"notes": ["At Au2, a coarser mesh of k-points changes the gradient by 22%.", "At Au3, a coarser mesh of k-points changes the gradient by 8%.", "By Löwdin's projections in the DFT code, Au1's d orbitals hold 9.73 electrons, and dxy + dx²−y² − (dxz + dyz)/2 − dz² is 0.00, with z along the axis of Vzz; Au2's d orbitals hold 9.71 electrons, and dxy + dx²−y² − (dxz + dyz)/2 − dz² is 0.00, with z along the axis of Vzz; Au3's d orbitals hold 9.70 electrons, and dxy + dx²−y² − (dxz + dyz)/2 − dz² is +0.02, with z along the axis of Vzz. These counts move charge from anions to cations, so they compare only between sites with like neighbours, and to about 0.03 electron. A positive imbalance makes Vzz more positive, but uneven p orbitals, which aren't counted, often outweigh it.", "The gradient at Au1, Au2 and Au3 is less sure than the known error says. Those of linear gold(I) were 11 to 38% too small, and those of square-planar gold(III) up to 1.9 mm/s off, most of all where the measured one is near zero.", "At Ba1, Ba2, Ba3, Ba4 and O, a coarser mesh of k-points may change the gradient by up to a quarter, or by 0.04 × 10²¹ V/m² where it is small.", "Where the asymmetry is near 1, Vzz's sign and axis say little.", "The remaining notes are on the crystal's structure and ground state.", "Started from a learned potential's guess instead, DFT relaxes the crystal into another form, with space group C2/m and 39.27 Å³ per atom, which is 4 meV per atom lower.", "Another structure of this formula, one from Alexandria in space group C2/m too but with its atoms arranged differently, lies 6 meV per atom below the crystal."]}, "run_times": {"this_property": ["r²SCAN single point with electric field gradients (19 atoms, 240 k-points): 45 s on 16 vCPUs (Intel Xeon).", "r²SCAN single point with electric field gradients on a coarser k-mesh as a check (19 atoms, 135 k-points): 2.3 min on 4 vCPUs (Intel Xeon).", "r²SCAN single point (19 atoms, 135 k-points): 47 s on 16 vCPUs (Intel Xeon).", "Together these used 34 vCPU-minutes."]}}